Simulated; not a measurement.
{"material": "monolayer WSi₂N₄ on W(111)", "family": "contacts to monolayer semiconductors", "design": {"channel": "WSi2N4", "contact": "W", "face": "(111)"}, "system": "monolayer WSi₂N₄ on W(111)", "channel": "WSi₂N₄", "contact": "W", "contact_structure": "bcc", "contact_face": "(111)", "method": "One unstrained sheet on a slab of the contact, relaxed in r²SCAN+rVV10 by our DFT code, with 0.1 eV of Gaussian smearing, from a structure that the learned potential PET-MAD had chosen and relaxed. The free sheet's HSE06 band edges, with spin–orbit shifts from r²SCAN in VASP, are placed by the electrostatic potential at the sheet's innermost atoms. The values are the cells' weighted mean.", "check_against_measurements": {"summary": "Against published spectra of 18 monolayers on clean conductors (such as those of Bruix et al.), hole barriers were 0.20 eV off (root mean square, and 0.64 at worst), and the change from one channel to another 0.13 eV off, while three monolayer transistors' electron barriers (Xing et al. and Liu et al.) were 0.16 to 0.63 eV under the calculated ones. The change from one contact to another is much less sure: in those spectra it was 0.23 eV off, no better than predicting no change (0.20), and in devices, mostly of thicker flakes that were calculated as one sheet, it was 0.34 eV off against 0.42, a gain that rests on one laboratory's series, with only 5 of 14 large calculated changes measured at half their size or more. One more measured contact gave no result, as its relaxation didn't settle. A later comparison, with one spectrum each of MoSSe, WSSe, PtTe₂, phosphorene, arsenene and PbI₂ (such as that of Sakano et al.), was worse: their hole barriers were 0.38 eV off (0.73 for phosphorene), and a change of channel 0.41 eV, against 0.73 for predicting none. Beyond those, only the dichalcogenides of Mo and W, PtSe₂, InSe and GaSe were compared. The other properties, the metallic compounds and most of the other contacts weren't.", "properties": {"electron barrier": {"bar": "missed, with an error of 0.23 eV in a change of contact in spectra, against 0.20 for predicting no change, though it met the bar in devices and, over all the spectra, for a change of channel", "least_change_taken_as_resolved": "0.45 eV"}, "hole barrier": {"bar": "missed, with an error of 0.23 eV in a change of contact in spectra, against 0.20 for predicting no change, though it met the bar in devices and, over all the spectra, for a change of channel", "least_change_taken_as_resolved": "0.45 eV"}}, "failed": {"a barrier's change between two contacts, against spectra": "an error in a change of 0.23 eV, against a bar of 0.40 and 0.20 for predicting no change, though it beat that against devices"}}, "limits": "This is an ideal, clean and static contact to an undoped sheet, unlike a metal that is evaporated straight onto one. The free sheet's edges are moved rigidly, which leaves out the contact's screening of the gap and the mixing of their states. Barriers read from transistors can be far lower. Only pure Fe, Co and Ni have spin, and no charge density wave is looked for, though a contact's free top layer can relax into one. The sheet can shift one thin slab's work function by up to about 0.3 eV.", "definitions": "The electron barrier is the sheet's conduction edge less the Fermi level, and the hole barrier the Fermi level less its valence edge. The spacing is between the two facing planes of atoms. The work of separation parts the two without letting either relax.", "free_sheet": {"structure": "MoSi₂N₄ type (α₁)", "lattice_A": [2.892, 2.892], "ionisation_energy_eV": 5.548, "electron_affinity_eV": 2.854}, "values": {"electron_barrier_eV": 0.444, "hole_barrier_eV": 2.25, "work_function_of_slab_underside_eV": 4.335, "vacuum_level_change_on_adding_sheet_eV": -1.03, "rigid_work_of_separation_J_per_m2": 0.483, "spacing_between_outer_planes_A": 2.894}, "cells": [{"contact_thickness": "9 planes", "contact_strains": [-0.0119, -0.0119], "area_A2": 50.7, "weight": 0.5, "values": {"electron_barrier_eV": 0.435, "hole_barrier_eV": 2.259, "work_function_of_slab_underside_eV": 4.35, "vacuum_level_change_on_adding_sheet_eV": -1.054, "rigid_work_of_separation_J_per_m2": 0.489, "spacing_between_outer_planes_A": 2.862}, "largest_force_eV_per_A": 0.014, "structure_from_learned_potential": {"cell_A": [[-1.446, 7.513, 0.0], [-5.784, -5.009, 0.0], [0.0, 0.0, 30.393]], "symbols": ["W", "N", "Si", "N", "N", "Si", "N", "W", "N", "Si", "N", "N", "Si", "N", "W", "N", "Si", "N", "N", "Si", "N", "W", "N", "Si", "N", "N", "Si", "N", "W", "N", "Si", "N", "N", "Si", "N", "W", "N", "Si", "N", "N", "Si", "N", "W", "N", "Si", "N", "N", "Si", "N", "W", "W", "W", "W", "W", "W", "W", "W", "W", "W", "W", "W", "W", "W", "W", "W", "W", "W", "W", "W", "W", "W", "W", "W", "W", "W", "W"], "positions_A": [[-9.652, 0.008, 19.885], [-9.648, 1.677, 21.156], [-9.645, 1.675, 22.886], [-8.199, 0.842, 23.393], [-9.659, 1.668, 18.606], [-9.64, 1.689, 16.904], [-8.185, 0.857, 16.402], [-11.091, 2.516, 19.891], [-11.09, 4.184, 21.156], [-11.091, 4.18, 22.886], [-9.644, 3.345, 23.39], [-11.091, 4.2, 18.606], [-11.081, 4.172, 16.904], [-9.644, 3.346, 16.402], [-8.201, 2.511, 19.891], [-8.197, 4.179, 21.156], [-8.199, 4.179, 22.886], [-6.752, 3.346, 23.392], [-8.183, 4.174, 18.606], [-8.21, 4.178, 16.904], [-6.763, 3.31, 16.303], [-9.641, 5.016, 19.891], [-9.648, 6.686, 21.16], [-9.646, 6.684, 22.889], [-8.199, 5.849, 23.393], [-9.65, 6.69, 18.63], [-9.633, 6.708, 16.946], [-8.216, 5.854, 16.401], [-5.303, 2.519, 19.885], [-5.307, 4.182, 21.15], [-5.307, 4.179, 22.883], [-3.862, 3.345, 23.392], [-5.306, 4.182, 18.554], [-5.305, 4.181, 16.838], [-3.821, 3.356, 16.302], [-6.749, 5.01, 19.885], [-6.752, 6.684, 21.16], [-6.753, 6.683, 22.889], [-5.306, 5.848, 23.392], [-6.753, 6.679, 18.629], [-6.775, 6.685, 16.944], [-5.333, 5.879, 16.301], [-8.198, 7.521, 19.905], [-8.198, 9.193, 21.16], [-8.198, 9.189, 22.888], [-6.752, 8.354, 23.393], [-8.192, 9.194, 18.63], [-8.184, 9.171, 16.945], [-6.745, 8.339, 16.401], [0.006, 0.071, 13.996], [-2.957, 3.314, 13.998], [-4.287, -0.873, 13.997], [-4.835, 1.665, 13.161], [-0.48, 2.519, 13.162], [-1.918, -1.682, 13.161], [-2.41, 0.835, 12.344], [-3.856, -3.339, 12.344], [-0.964, 5.009, 12.344], [-1.446, 7.513, 11.393], [-2.892, 3.339, 11.393], [-4.338, -0.835, 11.393], [-4.82, 1.67, 10.466], [-0.482, 2.504, 10.466], [-1.928, -1.67, 10.466], [-2.41, 0.835, 9.524], [-3.856, -3.339, 9.524], [-0.964, 5.009, 9.524], [-1.446, 7.513, 8.57], [-2.892, 3.339, 8.57], [-4.338, -0.835, 8.57], [-4.82, 1.67, 7.745], [-0.482, 2.504, 7.745], [-3.374, 5.844, 7.745], [-2.41, 0.835, 7.0], [-3.856, -3.339, 7.0], [-0.964, 5.009, 7.0]]}, "structure_after_dft": {"cell_A": [[-1.446, 7.513, 0.0], [-5.784, -5.009, 0.0], [0.0, 0.0, 30.393]], "symbols": ["W", "N", "Si", "N", "N", "Si", "N", "W", "N", "Si", "N", "N", "Si", "N", "W", "N", "Si", "N", "N", "Si", "N", "W", "N", "Si", "N", "N", "Si", "N", "W", "N", "Si", "N", "N", "Si", "N", "W", "N", "Si", "N", "N", "Si", "N", "W", "N", "Si", "N", "N", "Si", "N", "W", "W", "W", "W", "W", "W", "W", "W", "W", "W", "W", "W", "W", "W", "W", "W", "W", "W", "W", "W", "W", "W", "W", "W", "W", "W", "W"], "positions_A": [[-9.671, -0.017, 20.023], [-9.669, 1.652, 21.276], [-9.667, 1.652, 23.01], [-8.221, 0.818, 23.504], [-9.676, 1.65, 18.77], [-9.666, 1.656, 17.033], [-8.214, 0.822, 16.586], [-11.113, 2.49, 20.026], [-11.112, 4.159, 21.276], [-11.113, 4.157, 23.01], [-9.667, 3.322, 23.503], [-11.111, 4.166, 18.77], [-11.11, 4.154, 17.032], [-9.667, 3.322, 16.565], [-8.223, 2.486, 20.026], [-8.22, 4.155, 21.276], [-8.221, 4.157, 23.01], [-6.775, 3.323, 23.504], [-8.214, 4.15, 18.77], [-8.226, 4.155, 17.032], [-6.78, 3.302, 16.512], [-9.665, 4.99, 20.026], [-9.67, 6.661, 21.278], [-9.668, 6.662, 23.012], [-8.221, 5.826, 23.504], [-9.671, 6.661, 18.788], [-9.662, 6.671, 17.064], [-8.23, 5.83, 16.584], [-5.327, 2.491, 20.023], [-5.329, 4.157, 21.273], [-5.329, 4.157, 23.008], [-3.884, 3.322, 23.504], [-5.33, 4.157, 18.746], [-5.329, 4.157, 17.0], [-3.864, 3.328, 16.516], [-6.774, 4.988, 20.023], [-6.774, 6.659, 21.278], [-6.775, 6.661, 23.011], [-5.329, 5.826, 23.504], [-6.774, 6.658, 18.786], [-6.787, 6.661, 17.062], [-5.344, 5.84, 16.513], [-8.221, 7.496, 20.034], [-8.22, 9.168, 21.278], [-8.221, 9.166, 23.011], [-6.775, 8.331, 23.504], [-8.219, 9.169, 18.786], [-8.215, 9.155, 17.063], [-6.775, 8.322, 16.584], [0.006, 0.022, 13.69], [-2.913, 3.333, 13.688], [-4.323, -0.85, 13.689], [-4.822, 1.666, 12.938], [-0.484, 2.507, 12.938], [-1.924, -1.669, 12.938], [-2.41, 0.835, 12.174], [-3.856, -3.339, 12.174], [-0.964, 5.009, 12.174], [-1.446, 7.513, 11.156], [-2.892, 3.339, 11.156], [-4.338, -0.835, 11.156], [-4.82, 1.67, 10.247], [-0.482, 2.504, 10.247], [-1.928, -1.67, 10.247], [-2.41, 0.835, 9.323], [-3.856, -3.339, 9.323], [-0.964, 5.009, 9.323], [-1.446, 7.513, 8.317], [-2.892, 3.339, 8.317], [-4.338, -0.835, 8.317], [-4.82, 1.67, 7.551], [-0.482, 2.504, 7.551], [-3.374, 5.844, 7.551], [-2.41, 0.835, 6.807], [-3.856, -3.339, 6.807], [-0.964, 5.009, 6.807]]}}, {"contact_thickness": "10 planes", "contact_strains": [-0.0119, -0.0119], "area_A2": 50.7, "weight": 0.5, "values": {"electron_barrier_eV": 0.453, "hole_barrier_eV": 2.241, "work_function_of_slab_underside_eV": 4.32, "vacuum_level_change_on_adding_sheet_eV": -1.007, "rigid_work_of_separation_J_per_m2": 0.478, "spacing_between_outer_planes_A": 2.926}, "largest_force_eV_per_A": 0.016, "structure_from_learned_potential": {"cell_A": [[-1.446, 7.513, 0.0], [-5.784, -5.009, 0.0], [0.0, 0.0, 31.302]], "symbols": ["W", "N", "Si", "N", "N", "Si", "N", "W", "N", "Si", "N", "N", "Si", "N", "W", "N", "Si", "N", "N", "Si", "N", "W", "N", "Si", "N", "N", "Si", "N", "W", "N", "Si", "N", "N", "Si", "N", "W", "N", "Si", "N", "N", "Si", "N", "W", "N", "Si", "N", "N", "Si", "N", "W", "W", "W", "W", "W", "W", "W", "W", "W", "W", "W", "W", "W", "W", "W", "W", "W", "W", "W", "W", "W", "W", "W", "W", "W", "W", "W", "W", "W", "W"], "positions_A": [[-8.196, 0.836, 20.795], [-8.199, 2.509, 22.07], [-8.2, 2.509, 23.798], [-6.754, 1.675, 24.302], [-8.2, 2.504, 19.538], [-8.221, 2.509, 17.852], [-6.778, 1.703, 17.213], [-9.645, 3.347, 20.814], [-9.645, 5.019, 22.07], [-9.646, 5.015, 23.798], [-8.2, 4.18, 24.302], [-9.638, 5.019, 19.539], [-9.63, 4.997, 17.854], [-8.191, 4.164, 17.309], [-6.754, 3.35, 20.8], [-6.753, 5.019, 22.066], [-6.755, 5.015, 23.795], [-5.308, 4.18, 24.3], [-6.754, 5.033, 19.516], [-6.744, 5.007, 17.814], [-5.306, 4.18, 17.312], [-8.195, 5.857, 20.795], [-8.2, 7.52, 22.06], [-8.201, 7.519, 23.793], [-6.756, 6.685, 24.301], [-8.199, 7.521, 19.465], [-8.198, 7.52, 17.75], [-6.714, 6.694, 17.214], [-3.864, 3.345, 20.801], [-3.861, 5.014, 22.066], [-3.863, 5.014, 23.796], [-2.416, 4.182, 24.302], [-3.846, 5.009, 19.516], [-3.872, 5.013, 17.814], [-2.424, 4.145, 17.215], [-5.304, 5.85, 20.801], [-5.311, 7.52, 22.07], [-5.31, 7.519, 23.798], [-3.863, 6.684, 24.302], [-5.313, 7.525, 19.539], [-5.296, 7.542, 17.854], [-3.879, 6.687, 17.308], [-6.76, 8.356, 20.795], [-6.758, 10.025, 22.066], [-6.755, 10.023, 23.795], [-5.308, 9.19, 24.302], [-6.767, 10.016, 19.516], [-6.749, 10.035, 17.814], [-5.294, 9.205, 17.31], [0.048, -0.033, 14.903], [-2.889, 3.405, 14.903], [-4.397, -0.86, 14.905], [-4.81, 1.657, 14.073], [-0.497, 2.5, 14.072], [-1.925, -1.655, 14.073], [-2.41, 0.835, 13.257], [-3.856, -3.339, 13.257], [-0.964, 5.009, 13.257], [-1.446, 7.513, 12.314], [-2.892, 3.339, 12.314], [-4.338, -0.835, 12.314], [-4.82, 1.67, 11.382], [-0.482, 2.504, 11.382], [-1.928, -1.67, 11.382], [-2.41, 0.835, 10.446], [-3.856, -3.339, 10.446], [-0.964, 5.009, 10.446], [-1.446, 7.513, 9.523], [-2.892, 3.339, 9.523], [-4.338, -0.835, 9.523], [-4.82, 1.67, 8.544], [-0.482, 2.504, 8.544], [-3.374, 5.844, 8.544], [-2.41, 0.835, 7.735], [-3.856, -3.339, 7.735], [-0.964, 5.009, 7.735], [-1.446, 7.513, 7.0], [-2.892, 3.339, 7.0], [-4.338, -0.835, 7.0]]}, "structure_after_dft": {"cell_A": [[-1.446, 7.513, 0.0], [-5.784, -5.009, 0.0], [0.0, 0.0, 31.302]], "symbols": ["W", "N", "Si", "N", "N", "Si", "N", "W", "N", "Si", "N", "N", "Si", "N", "W", "N", "Si", "N", "N", "Si", "N", "W", "N", "Si", "N", "N", "Si", "N", "W", "N", "Si", "N", "N", "Si", "N", "W", "N", "Si", "N", "N", "Si", "N", "W", "N", "Si", "N", "N", "Si", "N", "W", "W", "W", "W", "W", "W", "W", "W", "W", "W", "W", "W", "W", "W", "W", "W", "W", "W", "W", "W", "W", "W", "W", "W", "W", "W", "W", "W", "W", "W"], "positions_A": [[-8.22, 0.814, 20.953], [-8.22, 2.485, 22.207], [-8.221, 2.487, 23.941], [-6.775, 1.652, 24.434], [-8.219, 2.484, 19.713], [-8.231, 2.487, 17.987], [-6.786, 1.664, 17.449], [-9.667, 3.322, 20.961], [-9.666, 4.993, 22.207], [-9.667, 4.992, 23.941], [-8.221, 4.156, 24.434], [-9.665, 4.995, 19.714], [-9.662, 4.983, 17.988], [-8.22, 4.15, 17.509], [-6.776, 3.324, 20.956], [-6.775, 4.993, 22.206], [-6.775, 4.992, 23.94], [-5.329, 4.157, 24.433], [-6.773, 4.999, 19.702], [-6.772, 4.989, 17.965], [-5.33, 4.156, 17.495], [-8.219, 5.829, 20.953], [-8.221, 7.496, 22.203], [-8.221, 7.496, 23.939], [-6.776, 6.661, 24.434], [-8.222, 7.496, 19.68], [-8.221, 7.496, 17.936], [-6.76, 6.665, 17.451], [-3.885, 3.321, 20.956], [-3.882, 4.99, 22.206], [-3.883, 4.991, 23.94], [-2.437, 4.157, 24.434], [-3.878, 4.986, 19.701], [-3.888, 4.99, 17.964], [-2.442, 4.141, 17.447], [-5.328, 5.825, 20.956], [-5.331, 7.496, 22.207], [-5.33, 7.496, 23.941], [-3.884, 6.661, 24.434], [-5.333, 7.496, 19.715], [-5.325, 7.504, 17.989], [-3.89, 6.664, 17.509], [-6.779, 8.331, 20.953], [-6.777, 10.0, 22.206], [-6.776, 10.0, 23.94], [-5.329, 9.166, 24.434], [-6.783, 9.998, 19.702], [-6.774, 10.004, 17.965], [-5.324, 9.169, 17.511], [0.012, -0.016, 14.556], [-2.883, 3.358, 14.556], [-4.358, -0.837, 14.555], [-4.814, 1.671, 13.815], [-0.484, 2.498, 13.815], [-1.932, -1.665, 13.815], [-2.41, 0.835, 13.092], [-3.856, -3.339, 13.092], [-0.964, 5.009, 13.092], [-1.446, 7.513, 12.027], [-2.892, 3.339, 12.027], [-4.338, -0.835, 12.027], [-4.82, 1.67, 11.164], [-0.482, 2.504, 11.164], [-1.928, -1.67, 11.164], [-2.41, 0.835, 10.162], [-3.856, -3.339, 10.162], [-0.964, 5.009, 10.162], [-1.446, 7.513, 9.294], [-2.892, 3.339, 9.294], [-4.338, -0.835, 9.294], [-4.82, 1.67, 8.223], [-0.482, 2.504, 8.223], [-3.374, 5.844, 8.223], [-2.41, 0.835, 7.511], [-3.856, -3.339, 7.511], [-0.964, 5.009, 7.511], [-1.446, 7.513, 6.774], [-2.892, 3.339, 6.774], [-4.338, -0.835, 6.774]]}}], "run_times": ["starting structure from the learned potential PET-MAD, 2 runs (76 to 79 atoms): 83 to 84 s each on 16 vCPUs (AMD EPYC).", "r²SCAN+rVV10 relaxation in our DFT code, 2 runs (76 to 79 atoms): 600 to 727 s each on 16 vCPUs (AMD EPYC).", "r²SCAN+rVV10 single point in our DFT code, 2 runs (76 to 79 atoms): 91 to 98 s each on 60 vCPUs (AMD EPYC).", "r²SCAN+rVV10 single points on the whole and its two parts in our DFT code, 2 runs (76 to 79 atoms): 160 to 188 s each on 16 vCPUs (AMD EPYC)."]}